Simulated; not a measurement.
{"formula": "CaCrAlO4", "space_group": "Pnma", "property": "random alloy", "of": {"alloy": "Ca(Cr1-xAlx)2O4", "x": 0.5}, "method": {"name": "r²SCAN+U (U = 1 eV on Cr) on a special quasirandom cell of 56 atoms, at 0 K and without the entropy of mixing; the gap is HSE06's without spin–orbit coupling, from that cell's highest filled level to its lowest empty one", "program": "The DFT code, and icet 4.0 for the arrangement", "known_error": "In our tests on 44 magnetic insulators of 3d metals, HSE06 missed the measured gap, mostly an edge of absorption, by 0.7 eV on average, and was usually too wide."}, "notes": ["The gap is that of one small arrangement, whose outermost levels may lie on a few atoms, so it can differ in a larger cell.", "r²SCAN+U can choose the wrong magnetic order for an end member, or give one to a crystal that really has none.", "The distances are means over each shared site's 6 nearest atoms.", "Cr is spread evenly over 2 kinds of site, though real atoms may prefer one.", "The formation energy is relative to fcc Ca, Cr's fitted energy, fcc Al and O₂'s fitted energy."], "structure": {"cell": {"a": 8.997, "b": 2.923, "c": 10.469}, "sites": [["Ca", "4c", 0.2415, 0.25, 0.1573], [{"Cr": 0.5, "Al": 0.5}, "4c", 0.0612, 0.25, 0.3879], [{"Cr": 0.5, "Al": 0.5}, "4c", 0.0824, 0.25, 0.8977], ["O", "4c", 0.0796, 0.25, 0.5721], ["O", "4c", 0.2968, 0.25, 0.8431], ["O", "4c", 0.385, 0.25, 0.5222], ["O", "4c", 0.4735, 0.25, 0.2846]], "relaxed_in": "r²SCAN+U", "starting_structure": "one between the relaxed CaCr2O4 and CaAl2O4, both begun in the structure of CaCr2O4, which is a measured one from the Crystallography Open Database"}, "values": {"band_gap_eV": 4.9, "mixing_energy_meV_per_atom": 1.8, "interaction_parameter_eV_per_shared_site": 0.025, "formation_energy_eV_per_atom": -3.042, "net_spin_moment_μB_per_atom": 0.0, "mean_sizes_of_spin_moments_in_atomic_spheres_μB": {"Cr": 2.42}, "density_g_per_cm3": 4.42, "volume_Å3_per_atom": 9.83, "volume_above_vegards_law_percent": 0.1, "mean_nearest_neighbour_distances_Å": {"Cr–O": 2.01, "Al–O": 1.94}}, "ground_state": {"method": "r²SCAN+U", "program": "dft", "energy_above_hull_meV_per_atom": 18}, "notes_on_the_results": {"notes": ["Among measured and predicted phases the hull is of CaAl2O4 (P2_1/m) and CaCr2O4 (Pnma), and lies 16 meV per atom below the end members in this structure, from which the mixing energy is taken.", "The cell's spins were started in the antiferromagnetic order that was found for CaCr2O4. No other start was tried, so a lower state may exist, and a real alloy's spins may be disordered. The mixing energy is taken from each end member's own lowest state, which for CaAl2O4 has no moments.", "The search for the arrangement kept half of the Al atoms on the sites of each direction of spin, as a random alloy has them on average. The cell is partly ordered, since its pairs' correlations miss a random alloy's by up to 1.00, so its mixing energy may differ from a random alloy's.", "The structure is the supercell's average, in CaCr2O4's symmetry, and the atoms lie up to 0.08 Å from its sites. A learned potential took the relaxation's first steps, and DFT finished it."]}, "run_times": {"this_property": ["The learned potential PET-OMat, first guess at the structure, which DFT may not use (28 atoms): 10 s on 4 vCPUs (AMD EPYC).", "r²SCAN+U single point, 15 runs (28 atoms): from 24 s to 95 s (both of those: 40 k-points, spin-polarised, light settings) on 4 vCPUs (AMD EPYC), summing to 11 min.", "r²SCAN+U single point, 47 runs (spin-polarised): from 10 s (28 atoms, 40 k-points, light settings) to 8.4 min (56 atoms, 80 k-points) on 16 vCPUs, summing to 23 min.", "r²SCAN+U relaxation, 4 runs (spin-polarised): from 16 s (28 atoms, 40 k-points, 5 steps) to 1.9 min (56 atoms, 24 k-points, 5 steps) on 16 vCPUs, summing to 4.3 min.", "r²SCAN+U single point with band energies, 5 runs (56 atoms, 80 k-points, spin-polarised): from 37 s (bands at 9 k-points) to 16 min (bands at 76 k-points) on 16 vCPUs, summing to 24 min.", "The learned potential PET-MAD, first guess at the structure, which DFT may not use (28 atoms): 21 s on 4 vCPUs (AMD EPYC).", "r²SCAN single point (28 atoms, 40 k-points, spin-polarised): 21 s on 4 vCPUs (AMD EPYC).", "r²SCAN single point (28 atoms, 162 k-points): 9 s on 16 vCPUs (AMD EPYC).", "r²SCAN relaxation (28 atoms, 40 k-points, 4 steps): 7 s on 16 vCPUs (AMD EPYC).", "r²SCAN single point with band energies, 2 runs (28 atoms, 162 k-points): 7 s (bands at 4 k-points) and 18 s (bands at 78 k-points) on 16 vCPUs (AMD EPYC).", "The learned potential PET-OMat, relaxations of the shaken end members, with the choice of their supercell (56 atoms): 53 s on 4 vCPUs (AMD EPYC).", "icet and the learned potential PET-OMat, search for a special quasirandom structure, and its relaxation to start DFT from, 2 runs (56 atoms): 56 to 57 s each on 4 vCPUs (AMD EPYC).", "HSE06 single point with band energies (56 atoms, 12 k-points, bands at 3 k-points, spin-polarised): 1.7 min on 32 vCPUs (Intel Xeon).", "Together these used 16 vCPU-hours.", "Its runs, timed or not, include those on its pure end members."]}}